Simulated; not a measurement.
{"material": "amorphous SiO₂/largely crystalline HfO₂ with an oxide layer of 75% Ce and 25% Ac", "family": "dipole layers between amorphous silica and largely crystalline hafnia", "design": {"dopant": "Ac", "codopant": "Ce", "share": 75}, "added_cations_1e14_per_cm2": {"Ac": 1.81, "Ce": 5.44}, "method": "Learned potentials made this structure. NEP89 quenched the two films, and PET-MAD relaxed them, and then, with every mass set to 25 u, melted the middle of the stack at 5000 K, held it at 3200 K for 4.5 ps, cooled it to 1400 K in 9 ps and then to 100 K, and relaxed it. r²SCAN at 500 eV (PAW, Γ point, dipole correction) then relaxed it for up to 12 steps, towards 0.12 eV/Å. Atoms tagged 0 stayed where the potentials put them, and those tagged 2 moved as one body. The undoped stacks' and crystalline oxides' values were calculated beforehand in the DFT code, with the same PAW files. A threshold shift is the vacuum step of a blank, which is the same stack with a layer of HfO₂, less this stack's.", "check_against_measurements": "This method missed its check: for six elements, differences between mean shifts were 0.32 V off, where 0.25 was allowed and predicting no change gives 0.44. That supports a large change's direction, and not its size. The other quantities are unchecked. No measured shift was compared for Ac. No measured shift was compared for Ce.", "limits": "There is no silicon channel, gate metal or fixed charge, and the layer was put at the interface by hand. The potentials have no explicit long-range electrostatics. PET-MAD's energies favour large dipoles more than r²SCAN's do, so it probably exaggerates differences between layers. The slab's free faces can set its gap. The melt's height is fixed by an assumed volume for each oxide, which the added thickness mostly repeats.", "note": "This is one small glass. Its step scatters from glass to glass by 0.6 to 1.2 V, depending on the layer, so only the mean of many is a prediction. A state's shares are as the DFT code divides it among the atoms, and another division would give other shares.", "zero_of_the_shifts": "The blank only adds HfO₂ to HfO₂, which should shift nothing, yet its vacuum step lies 0.26 ± 0.05 V from that of the stack with no layer, for an unknown cause. So the zero of these shifts is unsure by about that much, and those from the blank were mostly more negative than the measured ones.", "threshold_shift_of_all_cells_V": {"mean": -0.595, "standard_error": 0.069, "cells": 121, "mean_from_the_stack_with_no_layer": -0.328}, "r2SCAN": {"vacuum_step_hafnia_less_silica_eV": 0.256, "slab_gap_eV": 0.546, "highest_filled_state_shares": {"O": 0.93, "Si": 0.0, "Hf": 0.02, "Ac": 0.01, "Ce": 0.04}, "lowest_empty_state_shares": {"O": 0.04, "Si": 0.0, "Hf": 0.0, "Ac": 0.0, "Ce": 0.96}, "threshold_shift_V": -2.085, "largest_force_left_eV_per_angstrom": 0.943, "dopants": {"Ac": {"effective_coordination_number": 5.2, "oxygen_bond_angstrom": 2.49, "share_of_its_oxygens_on_Si": 0.25, "share_of_its_oxygens_on_Hf": 0.5}, "Ce": {"effective_coordination_number": 4.99, "oxygen_bond_angstrom": 2.227, "share_of_its_oxygens_on_Si": 0.34, "share_of_its_oxygens_on_Hf": 0.59}}, "Si_O_Si_bridges": 42, "oxygens_on_one_Si": 12, "O_O_bonds": 0}, "structure_from_the_learned_potentials": {"cell_angstrom": [10.5, 10.5, 29.0], "elements": "O O Si O O Si O O O O Si Si O Si O O Si Si Si O Si O O O Si Si O O O O Si Si O O O O Si O O O O O Si O Si Si O Si O O O O Si O O O O O O O O Si O Si Si Si O O Si O O O O O Hf O O O O O O Hf Hf Hf Hf O Hf Hf O O O O O O O Hf O Hf O O O O O O Hf O Hf Hf O O Hf O Hf O O O O O Hf Hf Hf O O Hf O O O Hf O O O Hf Hf O O Hf O O O O Hf Hf O O O O Ac Ac O Ce Ce O O Ce Ce Ce O O O O O O O O O Ce O", "tags": "10011100110111100111001010010100011010000001010000110001011001111111010121122121211112211111222221211221122211222122111111112222111221221211222211111111111111111111111", "positions_angstrom": [[0.856, 2.279, 11.642], [4.109, 6.675, 7.16], [1.584, 4.051, 7.683], [10.474, 5.474, 10.542], [7.92, 5.825, 10.429], [2.119, 1.264, 11.392], [2.352, 7.379, 5.407], [8.678, 5.124, 7.3], [2.358, 1.16, 9.757], [8.809, 3.567, 9.395], [1.629, 8.667, 6.128], [9.07, 4.595, 10.597], [8.397, 9.314, 12.132], [1.83, 8.392, 9.311], [6.456, 0.554, 11.885], [1.655, 8.47, 7.754], [7.398, 9.168, 8.216], [4.022, 5.768, 12.202], [7.808, 0.011, 11.209], [3.631, 1.586, 11.984], [3.836, 0.393, 5.985], [2.869, 3.189, 7.215], [4.838, 4.729, 13.162], [0.127, 3.354, 7.519], [2.079, 7.905, 16.11], [7.943, 5.652, 5.936], [7.91, 9.407, 5.116], [0.476, 8.915, 9.995], [6.96, 10.434, 7.296], [2.076, 6.88, 9.831], [5.672, 6.67, 7.58], [6.789, 10.482, 5.676], [5.194, 10.15, 5.435], [3.181, 9.232, 9.51], [3.654, 7.094, 13.017], [5.534, 3.272, 6.342], [1.653, 5.423, 10.349], [0.074, 8.82, 5.64], [6.182, 8.06, 8.276], [6.534, 6.389, 6.249], [7.602, 4.289, 5.064], [2.514, 9.981, 5.733], [3.943, 3.288, 5.986], [4.875, 0.397, 10.099], [9.007, 8.393, 5.842], [4.819, 0.408, 11.767], [3.984, 0.674, 7.591], [2.973, 6.073, 6.154], [8.116, 2.613, 6.967], [3.692, 1.853, 5.231], [1.624, 10.377, 12.093], [1.845, 4.275, 9.262], [9.042, 3.619, 7.815], [3.614, 4.779, 5.332], [7.008, 1.477, 5.031], [5.05, 6.159, 10.93], [8.846, 6.849, 5.29], [4.116, 0.952, 18.363], [9.245, 3.715, 11.937], [8.65, 8.45, 7.441], [5.913, 5.393, 8.548], [3.594, 0.273, 9.139], [8.909, 1.197, 11.025], [9.771, 2.104, 12.088], [6.372, 4.073, 12.999], [6.261, 5.331, 10.23], [6.721, 3.0, 16.42], [6.454, 4.059, 11.26], [7.038, 2.917, 5.801], [7.752, 9.669, 9.726], [1.665, 5.462, 6.905], [4.354, 9.695, 12.724], [0.478, 6.11, 23.963], [4.059, 9.651, 20.253], [8.134, 4.33, 19.843], [8.118, 7.851, 21.954], [5.398, 0.856, 22.149], [6.711, 0.718, 18.061], [8.162, 2.599, 23.908], [1.494, 6.251, 19.651], [0.472, 2.61, 23.968], [2.765, 7.827, 19.83], [0.115, 9.646, 18.639], [5.396, 9.604, 18.577], [0.217, 2.618, 17.452], [0.471, 9.613, 23.969], [6.87, 4.35, 23.535], [7.911, 7.908, 19.83], [3.354, 6.938, 15.993], [4.713, 9.774, 16.575], [1.696, 2.166, 16.141], [1.728, 0.264, 17.937], [8.118, 4.348, 21.95], [8.162, 9.596, 23.914], [5.397, 4.356, 22.145], [1.62, 7.861, 23.54], [0.147, 0.858, 22.152], [2.682, 0.858, 19.833], [2.868, 7.867, 21.953], [3.909, 2.552, 20.331], [6.832, 9.682, 20.076], [8.118, 0.848, 21.956], [5.397, 7.859, 22.147], [9.158, 2.558, 20.405], [7.492, 4.848, 16.093], [0.145, 7.86, 22.153], [4.282, 2.606, 22.435], [6.868, 7.851, 23.538], [7.151, 10.122, 14.988], [0.983, 7.392, 15.014], [1.618, 0.86, 23.543], [8.167, 6.095, 23.909], [9.533, 2.605, 22.437], [4.456, 4.352, 18.1], [5.721, 2.604, 23.963], [2.913, 9.612, 23.913], [1.48, 2.454, 19.322], [9.587, 0.898, 18.191], [5.533, 6.21, 18.499], [8.024, 0.945, 19.733], [3.085, 0.653, 16.515], [1.526, 4.51, 17.422], [2.027, 4.531, 14.375], [5.567, 2.464, 17.97], [2.869, 4.359, 21.95], [2.918, 6.111, 23.904], [2.916, 2.614, 23.911], [9.535, 6.105, 22.436], [6.643, 7.98, 18.157], [9.334, 9.719, 20.271], [9.258, 6.149, 20.224], [9.531, 9.608, 22.44], [6.867, 0.851, 23.54], [6.709, 6.233, 20.119], [5.725, 6.104, 23.959], [4.285, 6.107, 22.431], [6.78, 2.75, 19.595], [0.147, 4.355, 22.151], [4.267, 2.287, 16.202], [1.503, 9.492, 20.075], [1.623, 4.358, 23.538], [4.281, 9.608, 22.438], [5.72, 9.604, 23.966], [2.868, 0.865, 21.956], [7.271, 5.006, 18.087], [9.505, 1.654, 13.569], [10.4, 5.351, 14.154], [5.507, 8.221, 15.071], [9.368, 3.087, 16.004], [2.141, 8.678, 13.191], [7.815, 1.453, 15.068], [0.254, 7.369, 12.499], [9.218, 5.887, 16.108], [3.193, 4.206, 15.91], [10.4, 6.126, 18.091], [9.466, 7.892, 11.027], [9.355, 8.067, 18.323], [7.413, 5.046, 13.841], [2.405, 9.424, 15.393], [4.177, 7.837, 18.439], [5.953, 6.105, 16.211], [4.032, 6.093, 20.259], [6.528, 2.61, 13.59], [1.424, 8.084, 17.616], [9.709, 4.136, 18.515], [2.673, 4.284, 19.662], [2.617, 5.118, 11.605]]}, "structure_after_r2SCAN": {"cell_angstrom": [10.5, 10.5, 29.0], "elements": "O O Si O O Si O O O O Si Si O Si O O Si Si Si O Si O O O Si Si O O O O Si Si O O O O Si O O O O O Si O Si Si O Si O O O O Si O O O O O O O O Si O Si Si Si O O Si O O O O O Hf O O O O O O Hf Hf Hf Hf O Hf Hf O O O O O O O Hf O Hf O O O O O O Hf O Hf Hf O O Hf O Hf O O O O O Hf Hf Hf O O Hf O O O Hf O O O Hf Hf O O Hf O O O O Hf Hf O O O O Ac Ac O Ce Ce O O Ce Ce Ce O O O O O O O O O Ce O", "tags": "10011100110111100111001010010100011010000001010000110001011001111111010121122121211112211111222221211221122211222122111111112222111221221211222211111111111111111111111", "positions_angstrom": [[0.859, 2.434, 11.683], [4.109, 6.675, 7.16], [1.584, 4.051, 7.683], [10.469, 5.595, 10.474], [7.911, 5.912, 10.346], [2.089, 1.392, 11.365], [2.352, 7.379, 5.407], [8.678, 5.124, 7.3], [2.28, 1.312, 9.709], [8.796, 3.615, 9.387], [1.629, 8.667, 6.128], [9.072, 4.723, 10.516], [8.147, 9.436, 12.159], [1.74, 8.478, 9.33], [6.475, 0.967, 11.681], [1.655, 8.47, 7.754], [7.398, 9.168, 8.216], [4.028, 6.039, 12.014], [7.78, 0.175, 11.179], [3.6, 1.846, 11.878], [3.836, 0.393, 5.985], [2.869, 3.189, 7.215], [4.801, 5.107, 13.115], [0.127, 3.354, 7.519], [2.08, 9.715, 15.816], [7.943, 5.652, 5.936], [7.91, 9.407, 5.116], [0.33, 8.895, 9.975], [6.96, 10.434, 7.296], [2.085, 6.967, 9.771], [5.672, 6.67, 7.58], [6.789, 10.482, 5.676], [5.194, 10.15, 5.435], [3.052, 9.373, 9.55], [3.807, 7.533, 12.498], [5.534, 3.272, 6.342], [1.644, 5.527, 10.298], [0.074, 8.82, 5.64], [6.182, 8.06, 8.276], [6.534, 6.389, 6.249], [7.602, 4.289, 5.064], [2.514, 9.981, 5.733], [3.943, 3.288, 5.986], [4.824, 0.567, 10.003], [9.007, 8.393, 5.842], [4.83, 0.737, 11.642], [3.984, 0.674, 7.591], [2.973, 6.073, 6.154], [8.116, 2.613, 6.967], [3.692, 1.853, 5.231], [1.672, 10.472, 11.997], [1.84, 4.342, 9.249], [9.042, 3.619, 7.815], [3.614, 4.779, 5.332], [7.008, 1.477, 5.031], [5.065, 6.283, 10.75], [8.846, 6.849, 5.29], [4.026, 2.348, 17.881], [9.224, 3.868, 11.861], [8.65, 8.45, 7.441], [5.913, 5.393, 8.548], [3.495, 0.382, 9.13], [9.033, 1.216, 11.165], [9.787, 2.296, 12.16], [6.32, 4.37, 12.968], [6.272, 5.389, 10.183], [6.632, 4.395, 16.241], [6.389, 4.166, 11.248], [7.038, 2.917, 5.801], [7.775, 9.761, 9.709], [1.665, 5.462, 6.905], [4.488, 10.061, 12.649], [0.545, 7.644, 23.448], [4.109, 11.137, 19.738], [8.321, 5.861, 19.326], [8.185, 9.386, 21.44], [5.464, 2.39, 21.635], [6.646, 2.252, 17.643], [8.229, 4.134, 23.394], [1.545, 7.797, 19.03], [0.539, 4.144, 23.454], [2.799, 9.379, 19.301], [0.128, 11.154, 18.201], [5.402, 11.074, 18.058], [0.374, 3.945, 17.189], [0.538, 11.147, 23.455], [6.937, 5.885, 23.021], [8.012, 9.384, 19.301], [3.362, 8.854, 15.26], [4.71, 11.408, 16.035], [1.524, 3.751, 15.509], [1.547, 2.053, 17.453], [8.185, 5.883, 21.436], [8.229, 11.131, 23.4], [5.464, 5.89, 21.631], [1.687, 9.396, 23.026], [0.214, 2.392, 21.638], [2.682, 2.38, 19.387], [2.935, 9.401, 21.439], [4.053, 4.06, 19.72], [6.879, 11.144, 19.521], [8.185, 2.382, 21.442], [5.464, 9.393, 21.633], [9.269, 4.056, 19.86], [7.486, 6.077, 15.679], [0.212, 9.395, 21.639], [4.349, 4.141, 21.921], [6.935, 9.386, 23.024], [7.586, 11.073, 15.164], [0.884, 8.778, 15.178], [1.685, 2.395, 23.029], [8.234, 7.63, 23.395], [9.6, 4.14, 21.923], [4.517, 5.919, 17.737], [5.788, 4.138, 23.448], [2.98, 11.146, 23.399], [1.486, 4.003, 19.033], [9.458, 2.328, 17.696], [5.607, 7.701, 18.149], [8.018, 2.467, 19.29], [3.013, 2.242, 16.015], [1.756, 5.957, 16.981], [2.212, 6.32, 14.097], [5.398, 3.954, 17.796], [2.936, 5.893, 21.435], [2.986, 7.645, 23.39], [2.983, 4.148, 23.397], [9.602, 7.639, 21.922], [6.673, 9.43, 17.602], [9.372, 11.199, 19.782], [9.331, 7.67, 19.716], [9.598, 11.142, 21.926], [6.934, 2.385, 23.026], [6.76, 7.785, 19.716], [5.792, 7.639, 23.445], [4.352, 7.642, 21.917], [6.874, 4.295, 19.156], [0.214, 5.89, 21.637], [4.136, 3.935, 15.926], [1.549, 11.1, 19.617], [1.69, 5.893, 23.024], [4.348, 11.142, 21.924], [5.787, 11.138, 23.452], [2.935, 2.399, 21.442], [7.427, 6.623, 17.632], [9.523, 2.236, 13.706], [10.558, 5.24, 14.066], [5.775, 9.615, 14.825], [9.335, 4.235, 15.82], [2.227, 8.71, 13.176], [7.82, 2.49, 15.368], [0.219, 7.485, 12.51], [9.325, 6.883, 15.467], [3.606, 5.972, 15.526], [10.501, 7.608, 17.267], [9.366, 8.0, 11.207], [9.467, 9.542, 17.775], [7.418, 5.434, 13.573], [2.118, 11.146, 15.049], [4.23, 9.291, 17.881], [5.797, 7.212, 15.624], [4.069, 7.665, 19.766], [6.361, 2.953, 13.657], [1.672, 9.797, 17.389], [9.91, 5.655, 18.001], [2.652, 5.897, 19.179], [2.617, 5.27, 11.564]]}, "run_times": ["melt and quench of 2 cells with the learned potential PET-MAD, 64 runs (167 atoms): 2,176 to 5,663 s each on 4 vCPUs (AMD EPYC, Intel Xeon).", "r²SCAN relaxation, 126 runs (167 atoms): 623 to 8,731 s each on 16 vCPUs (AMD EPYC, Intel Xeon).", "HSE06 single point, 4 runs (167 atoms): 1,169 to 1,828 s each on 16 vCPUs (AMD EPYC, Intel Xeon).", "r²SCAN relaxation, with no result as it passed its time limit: 21,604 s on 16 vCPUs (Intel Xeon)."]}